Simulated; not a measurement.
{"formula": "SrMgCdBr6", "space_group": "P-31c", "property": "orbital make-up of the electronic states", "method": {"name": "r²SCAN+rVV10, with Löwdin's projections of the states", "program": "our DFT code", "known_error": "In our tests on 61 crystals, our DFT code and VASP agreed within 0.05 eV on a centre and 1 point on a share nine times in ten, but another choice of orbitals often changes a share by 10 to 60% of itself, and typically moves a centre by 0.1 eV, or by 0.3 for an early metal's d and 0.7 for a metal's p."}, "notes": ["Our DFT code projects the states on free atoms' orbitals, made orthogonal by Löwdin's method, and our own script averages over energy, so counts and shares are approximate.", "A shell's centre is the mean energy of the middle 80% of its filled states, over all its element's atoms, and its marks are the means around their 10% and 90% points. Its count includes its share of the bonds, so a formally empty shell has one too.", "In our tests against measurement (in arXiv:1505.05245 and arXiv:2007.11150), r²SCAN put the d states of Zn and Cd 1.6 to 3.2 eV too high.", "Energies are from the valence-band top, and states are counted down to −17 eV. A shell may have gaps between its marks, so its centre is a mean and needn't be a level. Weight in a distant band can pull a mark far out, and the centre too.", "The shares of the highest filled and the lowest empty state are means over any states that are degenerate with them. Those within 0.3 eV can differ, since a flatter band nearby can outweigh that state.", "The empty d shell of Sr is projected on for the shares, and not for the counts.", "The d shell of Sr is wide enough to take in part of the neighbours' states, so its weight in the filled states can be too high.", "These states are calculated without spin–orbit coupling, which would split Br 4p.", "The remaining notes are on the crystal's structure and ground state.", "The gap of a halide in r²SCAN+rVV10 is typically 25 to 35% too narrow, by our tests."], "caution": "Some of these results are doubtful; see the notes after them.", "structure": {"cell": {"a": 6.965, "c": 13.101}, "sites": [["Sr", "2b", 0, 0, 0], ["Mg", "2c", "1/3", "2/3", 0.25], ["Cd", "2d", "2/3", "1/3", 0.25], ["Br", "12i", 0.0105, 0.3652, 0.1319]], "relaxed_in": "r²SCAN+rVV10", "starting_structure": "a calculated one from the Alexandria database"}, "values": {"filled_shells": {"Cd 4d": {"electrons_per_atom": 10.0, "centre_eV": -6.89, "lower_mark_eV": -7.0, "upper_mark_eV": -6.8}, "Br 4p": {"electrons_per_atom": 5.7, "centre_eV": -1.24, "lower_mark_eV": -2.8, "upper_mark_eV": -0.2}}, "shares_within_0.3_eV_of_the_valence_band_top_percent": {"Br 4p": 97, "Cd 4d": 1, "Sr 4d": 1, "the rest": 1}, "shares_within_0.3_eV_of_the_conduction_band_bottom_percent": {"Br 4p": 16, "Sr 4d": 1, "the rest": 83}, "shares_of_the_highest_filled_state_percent": {"Br 4p": 97, "Cd 4d": 1, "Sr 4d": 1}, "shares_of_the_lowest_empty_state_percent": {"Br 4p": 11, "Sr 4d": 1, "the rest": 88}}, "ground_state": {"method": "r²SCAN+rVV10", "program": "our DFT code", "energy_above_hull_meV_per_atom": 38, "magnetic_order": "none"}, "notes_on_the_results": {"notes": ["The rest of the states lies in shells that aren't named, such as most elements' outer s, or in no orbital, as between the atoms. At the conduction-band bottom it is so large that the named shells are a poor description. Most metals' empty p shells aren't projected on, so their neighbours' counts and shares take in part of that weight."]}, "run_times": {"this_property": ["Our DFT code, r²SCAN+rVV10 single point with density of states, 2 runs (18 atoms, 48 k-points, 405-point k-mesh for the density of states): 19 to 27 s each on 16 vCPUs (Intel Xeon).", "Of these, the runs added for the analysis of the shells (methods run: r²SCAN+rVV10) used 7.2 vCPU-minutes.", "Of these, the runs added for the analysis of the band edges (methods run: r²SCAN+rVV10) used 5.1 vCPU-minutes.", "A calculation may also rest on runs that weren't added for it."]}}